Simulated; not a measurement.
{"formula": "La3AgGeS7", "space_group": "P6_3", "property": "surface energy and band edges", "of": {"face": "(0 0 0 1)", "terminations": ["Ge, with S at 0.75 Å beneath it as cut", "3 La, with 3 S at 0.09 Å beneath it as cut"]}, "method": {"name": "r²SCAN on a slab", "program": "dft"}, "notes": ["The cut breaks 12.6 La–S (2.98 to 3.15 Å) and 1.0 Ge–S (2.18 Å) bonds per nm², besides 1.0 Ag–Ag (2.94 Å) contacts, for the two new faces together.", "The slab's two sides differ, so its energy and stress are their means, and any pair of numbers is in the order of the terminations.", "The slab is bare and stoichiometric. A learned potential (PET-OMat) chose its cut.", "The remaining notes are on the crystal's structure and ground state.", "r²SCAN puts Cu's and Ag's filled d levels too high, so such a compound's gap is typically 0.6 to 1.1 eV too narrow, and can close."], "caution": "Some of these results are doubtful; see the notes after them.", "structure": {"cell": {"a": 10.502, "c": 5.877}, "sites": [["Ag", "2a", 0, 0, 0], ["La", "6c", 0.1238, 0.359, 0.0424], ["Ge", "2b", "1/3", "2/3", 0.6284], ["S", "2b", "1/3", "2/3", 0.2566], ["S", "6c", 0.0908, 0.2646, 0.5275], ["S", "6c", 0.1114, 0.5892, 0.7787]], "relaxed_in": "r²SCAN", "starting_structure": "a calculated one from the Materials Project", "slab": {"atoms": 72, "thickness_A": 17.6, "surface_cell": {"a": 10.5, "b": 10.5, "gamma": 120.0}}}, "values": {"mean_surface_energy_J_per_m2": null, "ionisation_energy_eV": null, "electron_affinity_eV": null}, "ground_state": {"method": "r²SCAN", "program": "dft", "energy_above_hull_meV_per_atom": 0, "magnetic_order": "none"}, "notes_on_the_results": {"notes": ["As cut, the slab has an electric field inside, from a polar cut or from charge that passes between its sides, and it wasn't relaxed. Another termination of this face needn't have one. Such a field tilts a slab's levels, and makes its energy depend on its thickness. So its figures are unreliable, and none is given as a value."], "on_the_method": {"known_error": "None applies, since it gives no value."}}, "run_times": {"this_property": ["The learned potential PET-OMat, first guess at the structure, which DFT may not use (24 atoms): 10 s on 4 vCPUs (AMD EPYC).", "The learned potential PET-OMat, screening and relaxations of candidate slabs, 5 runs (at most 128 atoms): from 64 s (1 face) to 5.6 min (13 faces) on 16 vCPUs, summing to 12 min.", "r²SCAN relaxation in a fixed cell, 8 runs (cell with vacuum): from 46 s (48 atoms, 3 k-points, 8 steps) to 82 s (72 atoms, 6 k-points, 5 steps) on 16 vCPUs (AMD EPYC), summing to 8.0 min.", "r²SCAN single point, 25 runs: from 21 s (48 atoms, 3 k-points, cell with vacuum) to 16 min (120 atoms, 25 k-points, cell with vacuum) on 16 vCPUs (AMD EPYC), summing to 55 min.", "r²SCAN single point, 5 runs (24 atoms): from 25 s (20 k-points) to 52 s (40 k-points) on 4 vCPUs (AMD EPYC), summing to 3.2 min.", "r²SCAN single point (120 atoms, 30 k-points, cell with vacuum): 7.7 min on 32 vCPUs (AMD EPYC).", "r²SCAN single point with band energies, 4 runs (72 atoms, 8 k-points, cell with vacuum): from 2.3 min to 2.8 min (both of those: bands at 13 k-points) on 16 vCPUs (AMD EPYC), summing to 10 min.", "r²SCAN single point with band energies, 2 runs (24 atoms, bands at 1 k-point): 22 s (16 k-points) and 36 s (36 k-points) on 4 vCPUs (AMD EPYC).", "HSE06 single point with band energies (24 atoms, 36 k-points, bands at 4 k-points): 54 s on 32 vCPUs (AMD EPYC).", "HSE06 single point, 4 runs (48 atoms, cell with vacuum): from 17 min (3 k-points) to 50 min (6 k-points) on 16 vCPUs (AMD EPYC), summing to 2.2 h.", "Together these used 63 vCPU-hours.", "These runs were for 10 cuts of its faces together."]}}